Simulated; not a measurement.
{"formula": "Li2MgIr", "space_group": "P-43m", "property": "electric field gradients and quadrupole couplings", "method": {"name": "r²SCAN", "program": "dft", "known_error": "These runs use's own PAW data, which differ from the ground state's."}, "notes": ["The gradients are for atoms at rest. Vzz is the tensor's principal value of largest size. A coupling is the size of eQVzz/h, for the isotope's tabulated quadrupole moment Q (Stone, IAEA, INDC(NDS)-0833, 2021). A site's number counts its element's sites in the structure's order.", "Spin–orbit coupling is left out, which can move the gradients at and beside Ir. In our tests it moved some heavy elements' by next to nothing, and Bi's in Bi₂Se₃ by over half."], "caution": "Some of these results are doubtful; see the notes after them.", "values": {"sites": {"Li1": {"Vzz_1e21_V_per_m2": 0.0}, "Li2": {"Vzz_1e21_V_per_m2": 0.0}, "Li3": {"Vzz_1e21_V_per_m2": 0.02}, "Mg1": {"Vzz_1e21_V_per_m2": 0.0}, "Mg2": {"Vzz_1e21_V_per_m2": 0.03}, "Ir": {"Vzz_1e21_V_per_m2": 0.64, "asymmetry": 0.0, "Vzz_axis": "along ⟨111⟩ (along its bonds to Li and Mg)", "isotope": "191Ir", "quadrupole_coupling_size_MHz": 12.6, "highest_NQR_line_MHz": 6.28}}}, "structure": {"cell": {"a": 6.151}, "sites": [["Li", "1a", 0, 0, 0], ["Li", "3d", 0.5, 0, 0], ["Li", "4e", 0.2308, 0.2308, 0.2308], ["Mg", "1b", 0.5, 0.5, 0.5], ["Mg", "3c", 0, 0.5, 0.5], ["Ir", "4e", 0.7526, 0.7526, 0.7526]], "relaxed_in": "r²SCAN", "starting_structure": "a calculated one from the Materials Project"}, "ground_state": {"method": "r²SCAN", "program": "dft", "energy_above_hull_meV_per_atom": 122, "magnetic_order": "none"}, "notes_on_the_results": {"notes": ["Among the atoms of Ir, Vzz lies along 4 different directions.", "By Löwdin's projections in the DFT code, Ir's d orbitals hold 8.85 electrons, and dxy + dx²−y² − (dxz + dyz)/2 − dz² is +0.01, with z along the axis of Vzz. These counts move charge from anions to cations, so they compare only between sites with like neighbours, and to about 0.03 electron. A positive imbalance makes Vzz more positive, but uneven p orbitals, which aren't counted, often outweigh it.", "At Li2, Vzz is under 0.005 in size, and is counted as zero.", "The gradient at Ir is less sure than the known error says.", "At Li3 and Mg2, a coarser mesh of k-points may change the gradient by up to a quarter, or by 0.04 × 10²¹ V/m² where it is small.", "At Li3 the asymmetry comes out as 0.00, and 7Li's coupling and highest NQR line as 0.015 and 0.008 MHz. Only Vzz is given as a value, and it shows only that the gradient is near zero, since in a metal so small a one may be mostly the k-mesh's noise.", "At Mg2 the asymmetry comes out as 0.00, and 25Mg's coupling and highest NQR line as 0.156 and 0.047 MHz. Only Vzz is given as a value, and it shows only that the gradient is near zero, since in a metal so small a one may be mostly the k-mesh's noise."]}, "run_times": {"this_property": ["r²SCAN single point with electric field gradients (16 atoms, 864 k-points): 41 s on 4 vCPUs (Intel Xeon).", "r²SCAN single point with electric field gradients on a coarser k-mesh as a check (16 atoms, 500 k-points): 12 s on 4 vCPUs (Intel Xeon).", "r²SCAN single point (16 atoms, 500 k-points): 18 s on 4 vCPUs (AMD EPYC).", "Together these used 4.7 vCPU-minutes."]}}